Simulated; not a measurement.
{"formula": "Tl2MgMnO6", "space_group": "R3", "property": "relaxed structure and formation energy", "method": {"name": "r²SCAN", "program": "our DFT code", "known_error": "On oxides and halides in our tests, it missed measured formation enthalpies by 0.07 eV per atom and volumes by 1% on average. Its competing phases and elements may have used any of our builds. Put on one zero, their energies agreed within 0.13 meV per atom in nine of ten, but about one magnetic run in fifty ended in another state."}, "notes": ["A learned potential took the relaxation's first steps, and DFT finished it. No distortion of lower symmetry was looked for, except any that an order of spins or orbitals brings, so the crystal may be unstable against one.", "The values with spin–orbit coupling rest on a further run, with no atom moved and the spins started along c. All the others leave it out. In our tests on six compounds, our DFT code and VASP differed by 0.01 eV per atom on average in the coupling's effect on the formation energy.", "The hull is built from a list of measured and predicted phases of these elements, in the same method. Most of those were relaxed by a learned potential and then loosely by DFT, which in a few left the potential's cell as it was.", "In our tests the cohesive energies of 22 transition metals missed by 0.4 eV per atom on average, and a compound carries its elements' errors in proportion.", "Without spin–orbit coupling, which lowers free atoms of Tl, Pb, Bi and Po, the cohesive energy is too high.", "A label such as Tl1 counts that element's sites, in the structure's order.", "Our list of phases has no other structure of this formula, so none was compared.", "Its gap is called direct or indirect in the zone of the magnetic cell, which is twice as large as the crystal's primitive cell and folds its bands.", "r²SCAN can choose the wrong magnetic order, or give one to a crystal that really has none."], "caution": "Some of these results are doubtful; see the notes after them.", "values": {"formation_energy_eV_per_atom": -1.586, "energy_above_hull_meV_per_atom": 33, "cohesive_energy_eV_per_atom": 4.2, "band_gap_eV": 1.51, "gap_is_direct": true, "least_direct_gap_eV": 1.51, "density_g_per_cm3": 8.6, "volume_Å3_per_atom": 11.28, "magnetic_order": "antiferromagnetic", "kind_of_order_is_decided_in_this_method": true, "net_moment_μB_per_formula_unit": 0.0, "formation_energy_with_spin_orbit_eV_per_atom": -1.568, "band_gap_with_spin_orbit_eV": 1.5, "dimensions_of_bonding": 3, "is_polar": true, "nearest_neighbours_Å": {"Mn–O": 1.89, "Mg–O": 2.05, "Tl–O": 2.16}, "neighbours": {"Tl1": "6 O (3 at 2.16 and 3 at 2.52 Å)", "Tl2": "6 O (3 at 2.18 and 3 at 2.48 Å)", "Mg": "6 O (3 at 2.05 and 3 at 2.12 Å) [MgO₆ octahedron, angles 87 to 96°]", "Mn": "6 O (3 at 1.89 and 3 at 1.92 Å) [MnO₆ octahedron, angles 87 to 94°]", "O1": "1 Mn at 1.89 Å, 1 Mg at 2.12 Å and 2 Tl at 2.18 and 2.52 Å", "O2": "1 Mn at 1.92 Å, 1 Mg at 2.05 Å and 2 Tl at 2.16 and 2.48 Å"}, "shortest_distances_of_other_pairs_Å": {"Tl–Mn": 3.12, "Tl–Mg": 3.16, "Mg–Mn": 3.81, "Tl–Tl": 3.83}, "lowest_mixture_of_other_formulas": [{"formula": "Tl2O3", "space_group": "Ia-3", "share_of_atoms": 0.5, "formation_energy_eV_per_atom": -0.783, "structure_is_from": "the Materials Project"}, {"formula": "MgMnO3", "space_group": "R-3", "share_of_atoms": 0.5, "formation_energy_eV_per_atom": -2.455, "structure_is_from": "the Materials Project"}], "energy_above_that_mixture_meV_per_atom": 33}, "structure": {"cell": {"a": 5.367, "c": 13.566}, "sites": [["Tl", "3a", 0, 0, 0], ["Tl", "3a", 0, 0, 0.4994], ["Mg", "3a", 0, 0, 0.233], ["Mn", "3a", 0, 0, 0.7295], ["O", "9b", 0.0098, 0.6055, 0.4713], ["O", "9b", 0.0777, 0.3609, 0.3102]], "relaxed_in": "r²SCAN", "before_relaxation": {"source": "a calculated one from the Alexandria database", "space_group": "R3", "cell": {"a": 5.445, "c": 13.929}, "sites": [["Tl", "3a", 0, 0, 0], ["Tl", "3a", 0, 0, 0.4971], ["Mg", "3a", 0, 0, 0.2278], ["Mn", "3a", 0, 0, 0.7223], ["O", "9b", 0.0059, 0.6052, 0.4637], ["O", "9b", 0.0757, 0.3614, 0.3024]]}}, "notes_on_the_results": {"notes": ["Through its 6 O, Tl1 shares a face with 1 Mg, edges with 3 Mn, and corners with 6 Tl (Tl–O–Tl 109 to 112°) and 3 Mg. Through its 6 O, Tl2 shares a face with 1 Mn, edges with 3 Mg, and corners with 6 Tl (Tl–O–Tl 109 to 112°) and 3 Mn. Through its 6 O, Mg shares a face with 1 Tl, edges with 3 Tl, and corners with 3 Tl and 6 Mn. Through its 6 O, Mn shares a face with 1 Tl, edges with 3 Tl, and corners with 3 Tl and 6 Mg.", "The formation energy is relative to hcp Tl, hcp Mg, antiferromagnetic δ-Mn (lower in r²SCAN than its usual form) and O₂ molecules.", "The relaxed crystal is itself among the listed phases, one from Alexandria.", "Without a U, the gap in r²SCAN of a compound with moments on an open d shell can be several times too narrow."]}, "run_times": {"relaxation_and_ground_state": ["The learned potential PET-OMat, first guess at the structure, which DFT may not use (10 atoms): 9 s on 4 vCPUs (AMD EPYC).", "Our DFT code, r²SCAN single point, 7 runs: from 7 s (10 atoms, 98 k-points, light settings) to 23 s (10 atoms, 7×7×7 k-mesh, spin-polarised) on 4 vCPUs, summing to 85 s.", "Our DFT code, r²SCAN single point, 4 runs (spin-polarised): from 6 s (20 atoms, 64 k-points, light settings) to 49 s (20 atoms, 216 k-points) on 16 vCPUs, summing to 75 s.", "Our DFT code, r²SCAN relaxation (10 atoms, 98 k-points, spin-polarised, 7 steps): 7 s on 16 vCPUs (AMD EPYC).", "Our DFT code, r²SCAN single point with band energies, 3 runs (20 atoms, spin-polarised): from 11 s (24 k-points, bands at 13 k-points) to 82 s (216 k-points, bands at 155 k-points) on 16 vCPUs, summing to 2.1 min.", "Our DFT code, r²SCAN+SOC single point with band energies (20 atoms, 24 k-points, bands at 13 k-points): 34 s on 16 vCPUs (Intel Xeon).", "Together these used 70 vCPU-minutes."]}}